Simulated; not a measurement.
{"film": "amorphous In–Ga–Zn oxide (In:Ga:Zn = 1:1:4)", "defect": "an added H₂ molecule", "series": "H₂ molecules in amorphous In–Ga–Zn oxide (In:Ga:Zn = 1:1:4), from site to site", "method": "Plane-wave PAW DFT in our DFT code, at the one k-point (¼, ¼, ¼) and at the film's own fixed lattice. r²SCAN found the structures, with the middle of a smooth cutoff at 330 eV in the searches and then at 540 eV. HSE06, DD-PBE0 and HISS are single points at those structures, at 510 eV. DD-PBE0 has 1/ε∞ = 0.272 of exact exchange, by the film's calculated ε∞, and HISS is a double range-separated hybrid. An even number of electrons was relaxed without spin, and then tested for a lower magnetic state in r²SCAN, but in the hybrids only at saddles with a narrow gap. \"HSE06, relaxed\" is no single point, but has each structure converged again in HSE06. At each charge DFT relaxed starting structures about the site, and for a full shell that stayed there a learned potential proposed more. The lowest form at the site was taken, which needn't be the lowest in the cell. Where hops were searched, it then settled, step by step, into any lower minimum that it reaches with its electrons kept, either over less than 0.2 eV or, if that minimum is no hop away, by a way no higher than its lowest hop. Values are for the settled form unless they say otherwise. Only intact H₂ was searched, and a split pair may lie lower. Its turning is treated as a harmonic vibration, which is crude in a wide void. A formation energy has the Fermi level at the conduction edge, counts O from ½O₂ and H from ½H₂ at rest, and has Kumagai and Oba's correction for a charge's images. A level (q/q′) is the Fermi level at which those charges tie. Levels are counted from the same method's conduction edge in the perfect cell, with its atoms at rest, so a negative one is in the gap and a positive one in the band. That edge is at Γ, from a 2×2×2 mesh. Electrons that spread over more than a quarter of the atoms are the band's, and give no value. Atoms' shares and charges, lengths and harmonic wavenumbers are r²SCAN's. A free energy adds the ideal gas and three modes for each atom that comes or goes, and no other change in the film's vibrations or edges. To see whether the glass itself had relaxed, each full shell's form was undone, with any missing O put back in the best of up to 25 holes. A form one hop away wasn't, and may include such a gain. It's the end of one of the lowest few hops, and others may end lower. In, Ga and Zn count as bonded to O within 2.65, 2.35 and 2.5 Å, and to H within 2.45, 2.2 and 2.25. A bond to O is broken or made if it passes that by 0.15 Å on both sides. Coordinates are in Å from the O, the vacant site, the H or the middle of two H.", "film's_making": "The film is modelled by 6 cubic, periodic and stoichiometric cells of 156 atoms, with no surface and no hydrogen of their own. A learned potential cooled each from a melt, at 10 K/ps from 1,900 to 700 K, at no pressure. 2 more of this film's cells were dropped for beginning to crystallise. r²SCAN relaxed the cells to zero pressure, though a cube keeps a shear stress of about 1 GPa, and aged them: it put a vacancy (neutral, and +2) or a proton at each O, or a hydride beside each metal atom, relaxed, undid that and relaxed again, and kept any form that was over 0.04 eV lower with no O–O or metal–metal bond. A wider search can still find lower ones. A sputtered or ALD film isn't made so, and its structure may differ.", "known_errors": "At 34 sites r²SCAN's search was repeated with twice the effort and another seed. Of their 60 forms, 49 kept their energy within 0.05 eV. Seven came out lower, by up to 0.4 eV (about 30% of r²SCAN's gap), and four higher, by up to 0.75. Forms in five compositions were relaxed again in cells eight times as large, in r²SCAN at the lower cutoff and with no new search. Some bare vacancies then gave their electrons to the band, and fell by 0.4 to 1.5 eV (30% of r²SCAN's gap or more), so the small cell can hold forms that a film wouldn't. They were all three neutral ones whose filled level lay within 0.3 eV of the conduction edge, three of 13 from there to 0.7, and seven of nine at +1 within 0.6, but none of 13 deeper forms. With electrons kept at the defect, 39 levels moved by 0.05 eV (root mean square; 4% of that gap), and 81 formation energies by 0.06, but 20 others, in which more than five atoms move over 0.5 Å, by 0.18 (15%). At the same structures, 16 r²SCAN levels differed in VASP by 0.04 eV, and 40 formation energies by 0.07 (root mean squares; 3 and 5% of the gap). From each method's conduction edge, 29 levels lay on average 0.57 eV higher in r²SCAN than in the RPA with G₀W₀'s edge, and 0.40 higher in HSE06 (19 and 14% of G₀W₀'s gap). DD-PBE0's and HISS's differed from the RPA's by 2 and 5% of it (root mean squares), though their gaps are 17% wider.", "lab_check": "We found no measured energy of H₂ in such a film, so that is unchecked. In crystalline ZnO, r²SCAN's harmonic H–H stretch was 1.4% under the one that measured lines imply.", "cell": {"atoms": "In12 Ga12 Zn48 O84", "side_Å": 12.55, "film's_density_g/cm³": 5.7}, "site": "cell 5, site 94, an O that was chosen beside its cell's widest void", "cell's_gap_eV": {"r²SCAN": 1.16, "HSE06": 2.33, "DD-PBE0": 3.24, "HISS": 3.21, "HSE06, relaxed": 2.36}, "charges": [{"charge": "0", "starting_structures": "33, of which 4 went to another place or bonding", "hydrogen_is": "H₂", "hydrogen": [{"nearest_O_Å": 2.574, "other_H_Å": 0.751, "Bader_charge_e": -0.04}, {"nearest_O_Å": 2.369, "other_H_Å": 0.751, "Bader_charge_e": 0.02}], "from_the_chosen_site_Å": 2.93, "film's_change": {"furthest_move": "Zn by 0.04 Å"}, "atoms_within_3.5_Å_xyz": "H 0.02 -0.16 -0.34; H -0.02 0.16 0.34; O 0.03 1.33 2.40; Zn -0.76 2.22 -1.58; O -0.05 -1.50 -2.54; Zn 1.36 -2.21 -1.42; O -2.02 0.83 -2.10; Zn -0.43 -0.45 3.08; O 2.79 -1.53 -0.35; O 1.20 -1.82 2.34; O -3.19 -0.31 -0.03; Zn -0.16 -2.96 1.29; O 0.81 1.78 -2.61; In -2.42 -1.31 -1.78; Zn 1.87 1.40 2.31; O 0.12 3.35 -0.33; Ga 2.84 -1.35 1.48; Zn 0.80 0.00 -3.39; O -1.64 -2.15 2.20; O 3.17 0.50 1.37", "H's_wavenumbers_cm⁻¹": [4251, 474, 365, 323, 282, 201], "formation_energy_eV": {"r²SCAN": -0.04, "HSE06": 0.07, "DD-PBE0": 0.06, "HISS": 0.03, "HSE06, relaxed": 0.07}, "to_add_for_a_free_energy_eV": {"for its H, against 0.05 bar of H₂": {"100 °C": 0.55, "250 °C": 0.74, "400 °C": 0.93}}}], "note_on_the_runs": "A run of rough relaxations has up to four, with the time of all and the steps of the longest.", "run_times": ["rough r²SCAN relaxations of a search, in our DFT code, 11 runs (156 to 158 atoms): 44 to 625 s each on 8 vCPUs (AMD EPYC).", "relaxations with a learned potential, and not DFT (158 atoms): 5 s on one shared H100.", "r²SCAN relaxation and single point, in our DFT code (158 atoms): 219 s on 8 vCPUs (AMD EPYC).", "single points in HSE06, DD-PBE0, HISS, with the search for lower states, in our DFT code, 2 runs (156 to 158 atoms): 43 to 47 s each on one H200.", "HSE06 relaxation and single point, in our DFT code, 2 runs (156 to 158 atoms): 18 to 24 s each on one H200.", "r²SCAN force constants by finite differences, in our DFT code (158 atoms): 399 s on 8 vCPUs (AMD EPYC).", "the molecule H₂ in each method, in our DFT code (2 atoms): 51 s on one H200.", "r²SCAN relaxation and single point, in our DFT code (156 atoms): 14 s on one H200.", "single points in r²SCAN, HSE06, DD-PBE0, HISS, with the search for lower states, in our DFT code (156 atoms): 105 s on one H200.", "single points in HSE06, with the search for lower states, in our DFT code (156 atoms): 33 s on one H200."]}